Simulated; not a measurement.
{"title": "SiHF leaving (*Ge)SiH₂F, on Ge(111), with one H on each top Ge atom", "sort": "elimination of a divalent product", "process": "chemical etching, by neutral molecules or atoms in a vacuum, with no ions, light or solvent", "equation": "(*Ge)SiH₂F → *GeH + SiHF(g)", "notation": "A star marks an atom that is bound to the rest of the solid, a dot a dangling bond, and (g) one molecule or atom in the gas.", "surface": "Ge(111), with one H on each top Ge atom. In place of one H, a further Si atom with H, H and F was bound to the surface.", "series": [{"series": "A surface atom hands back one end group and leaves with two (the surface: Ge(111), with one H on each top Ge atom; the site: 1; the atom's end groups: H₂F; the atom's bonds to the solid: 1; the added atom: Si)", "what_changes": "the group that moves", "here": "H"}, {"series": "A surface atom hands back one end group and leaves with two (the surface: Ge(111), with one H on each top Ge atom; the site: 1; the atom's bonds to the solid: 1; the added atom: Si; the group that moves: H)", "what_changes": "the atom's end groups", "here": "H₂F"}], "method": {"slab": "The slab was cut from the bulk crystal, with 3 bilayers and an H-capped back. The lowest bilayer and its H are held. For this record DFT relaxed all but the 27 held atoms of the slab's 75 (Ge₅₄SiH₁₉F), in a periodic cell of 12.00 by 12.00 Å at 120° (1.25 nm²) that is 25 Å high. The cell's sides and the held atoms' places were set beforehand, with our DFT code, another plane-wave PAW code.", "dft": "Plane-wave PAW DFT in VASP 6.6.1, with a cutoff of 500 eV, a 2×2 mesh of k-points shifted from Γ by 0.5 and 0.5 of a step, Gaussian smearing of 0.01 eV and a dipole correction. Each gas is one molecule in a box, at the same cutoff. The PAW datasets are VASP's F_GW_new, Ge_GW, Ge_d, H_GW and Si, whose projectors are applied in real space on slabs. Of an element's two, the one with the d shell as valence is for its atoms in the bonds that the search named, those that leave, those bound to N, O or F before the step, and a gas's. Structures were converged on r²SCAN+rVV10's own forces, to 0.045 eV/Å unless a doubt says otherwise, by our optimiser, in which a learned potential only chooses the next point. Each energy is then a single point from a fresh start, with its total moment held at a whole number. Where a closed shell on a slab had orbitals that polarise easily, or a narrow gap, a start with opposed moments was tried too, and a triplet if that won, if the gap was narrow or, in r²SCAN+rVV10, if one atom had filled and empty levels close together. A molecule with a small gap was tried at other total moments. Other methods began from r²SCAN+rVV10's moments, and on a slab kept an open shell's total. The lowest state is given, and that search can miss a lower one. The values in HSE06-D3(BJ), rev-vdW-DF2 and RPBE are such single points on r²SCAN+rVV10's structures, and not those methods' own minima or saddles. RPBE has no dispersion term, so can put a state that dispersion binds, as it does a large adsorbed molecule, far too high. Short launches in RPBE start each run, seed its spins, and print the charges of r²SCAN+rVV10's orbitals, which they then hold still. Their energies and forces, of which VASP can warn, aren't used. HSE06's exact exchange is on VASP's coarser grid (PRECFOCK = Fast), which by an estimate puts about 1% of such cases off by 0.02 to 0.05 eV, or over 10% of a small value.", "search": "Paths were searched with the potential PET-MAD (PET-MAD-S 1.6, learned from r²SCAN without spin), with D3(BJ) added. From 2 choices of reacting atoms it relaxed 125 poses with the bonds half made, tried to climb from 23 of them to saddles, and drove the bonds from 10 other starts, and found 27 paths, repeats included. 4 of the lowest paths were then tried in DFT. The record gives the lowest, preferring those without side reactions. Each saddle has a negative curvature in DFT, and was followed down on both sides. A lower path, or another reaction altogether, may exist. Beside those counts, a second search from 31 new starts, with another learned potential, offered DFT one further path. The lowest product was also sought by a second search, from new starts.", "clusters": "A value “on a cluster” is the slab's in HSE06-D3(BJ), plus the named method's less HSE06-D3(BJ)'s on H11FGe4Si, which is cut from each structure around the reacting atoms, with H on its 9 cut bonds. A gas is its own cluster. Those runs are PySCF's, all-electron and scalar-relativistic (X2C), with density fitting and no counterpoise correction. The functionals are in x2c-TZVPPall with added diffuse functions, and the VV10 and rVV10 terms are evaluated on densities that were converged without them. CCSD(T) is on restricted Hartree–Fock orbitals in x2c-TZVPPall, with a frozen core, and without the empty natural orbitals that MP2 and HSE06 hardly fill. MP2 adds those orbitals and the step to x2c-QZVPPall with diffuse functions, without extrapolating. Whatever the cluster leaves out, such as most of a molecule's binding by dispersion, stays the hybrid's. As a test of the cut, the change from r²SCAN+rVV10 to HSE06-D3(BJ) in the reaction energy differs by 0.08 eV between cluster and slab, or 3% of that value. In six steps of deposition, ωB97M-V's values on a cluster lay a mean 0.07 eV (6%) from its values on the whole slab in our DFT code, mostly binding more, and 0.19 eV (25%) for one adsorption.", "zero_point_terms": "They are harmonic, from the vibrations of 8 atoms at and around the reacting bonds, with all the others held. DFT's are from central differences of 0.03 Å, which soften the turning of an X–H, so that a free H₂'s or HF's reads up to about 200i cm⁻¹. "}, "known_errors": ["Against seven measured activation energies of eliminations from silanes, halodisilanes and germanes in the gas, r²SCAN+rVV10 with zero-point terms was off by 0.18 eV on average (8%), and missed our mark on the changes between like reactions (0.28 eV off, or about 100% of their mean size). On those molecules ωB97M-V (7%) and CCSD(T) (5%) met our marks. Taking SiF₂, SiCl₂, GeCl₂ or GeBr₂ out of a whole dimer on a perfect (100) terrace needed about twice the energy that their measured desorption temperatures imply (2.1 eV or 93% more, for an assumed prefactor of 10¹⁴ per second), which missed our mark, so a real face probably loses them by another route. These checks, and any counts of repeated searches, are from calculations in our DFT code, another code. The quickest 26 of 28 steps that were searched afresh in both codes had the same sort of outcome, though in one a search found only a part of the path. Their r²SCAN+rVV10 barriers and other energies differed by a mean 0.018 eV (under 2%), and by at most 0.05 eV but for two reaction energies (0.13 and 0.28 eV), whose searches probably found different products. The other 2 weren't compared.", "In a random 44 steps with a whole barrier, a harder search from another seed moved that by a mean 0.04 eV (3%), and lowered no highest saddle by over 0.05 eV, but in two it found only a barrier 0.3 or 0.5 eV (5 or 48%) higher. Of eight with a partial or stray path, it lowered one by 1.05 eV (75% of those barriers' mean). Of 11 with no barrier, it gave a saddle in one. ", "Energies are electronic ones, extrapolated to no smearing, with no zero-point, thermal or entropy terms and no spin–orbit coupling. They hold for this slab and coverage, and the slab's size wasn't varied for this case."], "reacting_bonds": {"mechanism_searched": "The reacting Si atom hands H to the Ge atom below it, and leaves.", "site_and_mechanism": "directly", "bonds_to_form": ["Ge46–H73"], "bonds_to_break": ["Si72–H73", "Si72–Ge46"]}, "outcome": "Two saddles were found on the path. After that the new bonds are made, but what leaves had to be dragged off, and fell back when it was let go, so the path's end is no minimum. The path's end lies 0.56 eV above saddle 1, so the whole step needs more than its barrier. The step's largest rise is from the surface before the step to the products apart.", "values": [{"quantity": "barrier, for a part of the step", "definition": "The energy of saddle 1 less that of the surface before the step. It's the path's largest rise from a minimum to a later saddle.", "eV": {"r²SCAN+rVV10": 1.95, "CCSD(T) on a cluster": 2.19, "HSE06-D3(BJ)": 2.05, "rev-vdW-DF2": 1.75, "RPBE": 1.8, "ωB97M-V on a cluster": 2.23}, "agreement": "The slab's 3 methods with dispersion span 0.30 eV, or 15% of r²SCAN+rVV10's value.", "zero_point_term_to_add_eV": {"r²SCAN+rVV10": -0.08}}, {"quantity": "largest rise", "definition": "Each method's own largest rise from one state to a later one, between the reactants and the products, among the states that it calculated. In r²SCAN+rVV10 it's from the surface before the step to the products apart.", "eV": {"r²SCAN+rVV10": 2.69, "CCSD(T) on a cluster": 2.52, "HSE06-D3(BJ)": 2.7, "rev-vdW-DF2": 2.4, "RPBE": 2.05, "ωB97M-V on a cluster": 2.42}, "agreement": "The slab's 3 methods with dispersion span 0.30 eV, or 11% of r²SCAN+rVV10's value.", "zero_point_term_to_add_eV": {"r²SCAN+rVV10": -0.13}}, {"quantity": "reaction energy", "definition": "The energy of the products apart less that of the surface before the step. It's negative where the step releases energy. The surface after was relaxed from this path's end, and may not be in its lowest form.", "eV": {"r²SCAN+rVV10": 2.69, "CCSD(T) on a cluster": 2.52, "HSE06-D3(BJ)": 2.7, "rev-vdW-DF2": 2.4, "RPBE": 2.05, "ωB97M-V on a cluster": 2.42}, "agreement": "The slab's 3 methods with dispersion agree on the sign, and span 0.30 eV, or 11% of r²SCAN+rVV10's value. RPBE, without dispersion, has the same sign as r²SCAN+rVV10.", "zero_point_term_to_add_eV": {"r²SCAN+rVV10": -0.13}}], "notes": ["Where two minima follow each other on the path, the saddle between them wasn't located. They can differ in conformation or in bonding.", "A separate search over sites and conformers found no product of this equation alone that lies more than 0.05 eV below this path's.", "No rate is given, since the barrier or the vibrations that were calculated don't support one."], "states": {"about": "All of these are r²SCAN+rVV10's, unless a key names another method. An atom's number is its place in the cell, and a bonded neighbour is any atom within about 1.3 times the sum of the covalent radii, which at a saddle can be a mere contact. Energies count from the surface before the step, with any arriving gas far away. An imaginary wavenumber is from DFT's curvature along a direction that the optimiser's model gave, so its size is roughly a lower limit. Stiff vibrations are the harmonic ones above 1300 cm⁻¹, of the atoms around the reacting bonds alone. A slab's gap and edges are those of the whole thin slab at its k-points, surface states and underside included, so they aren't the material's own. Those points omit Γ, so they can overstate even the slab's gap, and serve only to compare states. Where a molecule has no bound empty level, its LUMO is a state of its box. The dipole is the whole cell's, and is positive where its positive end is on top. Bader's charges are left out where their basins were doubtful, and on a slab with covalent bonds between like atoms, where their signs can mislead. Hirshfeld's are on another scale, and are usually several times smaller. ", "in_order": [{"state": "the surface before the step", "is": "a minimum", "energy_eV": 0.0, "lengths_Å": {"Ge46–H73": 3.23, "Si72–H73": 1.48, "Si72–Ge46": 2.37}, "stiff_vibrations_per_cm": [2204, 2217], "bonded_neighbours_Å": {"Ge46": "Si72 2.37, Ge39 2.44, Ge40 2.44, Ge37 2.44", "Si72": "H73 1.48, H74 1.48, F75 1.61, Ge46 2.37", "H73": "Si72 1.48"}, "hirshfeld_charges_e": {"Ge46": -0.01, "Si72": 0.33, "H73": -0.07}, "gap_eV": {"r²SCAN+rVV10": 1.48, "HSE06-D3(BJ)": 1.82}, "band_edges_from_the_vacuum_eV": {"r²SCAN+rVV10": {"highest_filled": -4.79, "lowest_empty": -3.3}, "HSE06-D3(BJ)": {"highest_filled": -4.97, "lowest_empty": -3.15}}, "dipole_e_Å": -0.07}, {"state": "the path's start", "is": "a minimum", "energy_eV": 0.0, "lengths_Å": {"Ge46–H73": 3.23, "Si72–H73": 1.48, "Si72–Ge46": 2.37}}, {"state": "saddle 1", "is": "a saddle", "energy_eV": 1.95, "lengths_Å": {"Ge46–H73": 2.42, "Si72–H73": 1.5, "Si72–Ge46": 2.74}, "angles_deg": {"Si72–H73–Ge46": 85, "Si72–Ge46–H73": 33}, "imaginary_wavenumber_per_cm": 512, "stiff_vibrations_per_cm": [2119, 2161], "bonded_neighbours_Å": {"Ge46": "Ge40 2.44, Ge39 2.45, Ge37 2.45, Si72 2.74", "Si72": "H73 1.50, H74 1.50, F75 1.62, Ge46 2.74", "H73": "Si72 1.50"}, "hirshfeld_charges_e": {"Ge46": 0.04, "Si72": 0.24, "H73": -0.05}, "gap_eV": {"r²SCAN+rVV10": 1.35, "HSE06-D3(BJ)": 1.7}, "dipole_e_Å": -0.06}, {"state": "intermediate 1", "is": "a minimum", "energy_eV": 1.84, "lengths_Å": {"Ge46–H73": 2.59, "Si72–H73": 1.53, "Si72–Ge46": 2.93}, "other_bonds_since_the_reactants": "Ge46–H74 formed"}, {"state": "saddle 2", "is": "a saddle", "energy_eV": 1.9, "lengths_Å": {"Ge46–H73": 2.07, "Si72–H73": 1.55, "Si72–Ge46": 2.77}, "angles_deg": {"Si72–H73–Ge46": 99, "Si72–Ge46–H73": 34}, "stiff_vibrations_per_cm": [1870, 1899], "bonded_neighbours_Å": {"Ge46": "Ge40 2.44, Ge39 2.46, Ge37 2.46, Si72 2.77", "Si72": "H73 1.55, H74 1.56, F75 1.63, Ge46 2.77", "H73": "Si72 1.55"}, "hirshfeld_charges_e": {"Ge46": 0.09, "Si72": 0.2, "H73": -0.07}, "gap_eV": {"r²SCAN+rVV10": 1.48, "HSE06-D3(BJ)": 1.81}, "dipole_e_Å": -0.18}, {"state": "intermediate 2", "is": "a minimum", "energy_eV": 1.84, "lengths_Å": {"Ge46–H73": 1.74, "Si72–H73": 1.66, "Si72–Ge46": 2.93}}, {"state": "the path's end", "is": "no minimum, but the point to which the atoms were dragged", "energy_eV": 2.51, "lengths_Å": {"Ge46–H73": 1.56, "Si72–H73": 2.95, "Si72–Ge46": 4.48}}, {"state": "the surface after the step", "is": "a minimum", "lengths_Å": {"Ge46–H73": 1.54}, "stiff_vibrations_per_cm": [2043], "bonded_neighbours_Å": {"Ge46": "H73 1.54, Ge39 2.44, Ge40 2.44, Ge37 2.44", "H73": "Ge46 1.54"}, "hirshfeld_charges_e": {"Ge46": 0.05, "H73": -0.06}, "gap_eV": {"r²SCAN+rVV10": 1.49, "HSE06-D3(BJ)": 1.82}, "band_edges_from_the_vacuum_eV": {"r²SCAN+rVV10": {"highest_filled": -4.69, "lowest_empty": -3.2}, "HSE06-D3(BJ)": {"highest_filled": -4.87, "lowest_empty": -3.05}}, "dipole_e_Å": 0.0}, {"state": "the leaving gas", "is": "a molecule of SiHF", "stiff_vibrations_per_cm": [1950], "bonded_neighbours_Å": {"Si72": "H74 1.54, F75 1.61"}, "hirshfeld_charges_e": {"Si72": 0.33}, "homo_lumo_gap_eV": {"r²SCAN+rVV10": 2.68, "HSE06-D3(BJ)": 3.53}}]}, "structures": {"about": "Positions in Å of the reacting groups and the atoms that hold them, with the vacuum along +z. The minima and saddles are r²SCAN+rVV10's. The slab is periodic in its plane, so two bonded atoms may be printed a cell apart.", "the path's start": "Ge37 2.00 8.08 14.04; Ge39 4.00 4.62 14.05; Ge40 6.01 8.08 14.05; Ge46 4.00 6.93 14.84; Si72 3.96 6.90 17.21; H73 3.84 8.27 17.78; H74 5.15 6.22 17.77; F75 2.67 6.07 17.65", "saddle 1": "Ge37 2.00 8.08 14.07; Ge39 4.00 4.63 14.06; Ge40 6.01 8.08 14.06; Ge46 4.02 6.94 14.87; Si72 3.91 6.89 17.61; H73 3.74 8.21 16.91; H74 4.91 6.06 16.87; F75 2.49 6.12 17.64", "saddle 2": "Ge37 2.00 8.08 14.06; Ge39 4.00 4.61 14.06; Ge40 6.04 8.10 14.05; Ge46 4.04 6.94 14.84; Si72 4.06 6.95 17.61; H73 3.73 8.05 16.56; H74 4.86 6.14 16.56; F75 2.65 6.12 17.65", "the surface after the step": "Ge37 2.00 8.08 14.06; Ge39 4.00 4.62 14.06; Ge40 6.00 8.08 14.05; Ge46 4.00 6.93 14.84; H73 4.01 6.93 16.38"}, "run_times": ["relaxations with the learned potential PET-MAD and D3(BJ) (75 atoms): 46 s on 8 vCPUs (Intel Xeon).", "search for the step's paths with the learned potential PET-MAD and D3(BJ) (75 atoms): 1,639 s on 16 vCPUs (AMD EPYC).", "starts for a second search with the learned potential PET-MAD and D3(BJ) (75 atoms): 365 s on 8 vCPUs (AMD EPYC).", "searches for saddles and their ends with a learned potential, and not DFT (75 atoms): 127 s on one shared H100.", "single points on a second search's paths with the learned potential PET-MAD and D3(BJ) (75 atoms): 27 s on 4 vCPUs (AMD EPYC).", "search for the lowest product with the learned potential PET-MAD and D3(BJ) (75 atoms): 137 s on 16 vCPUs (AMD EPYC).", "first guesses at the step's saddles with the learned potential PET-MAD and D3(BJ) (75 atoms): 255 s on 16 vCPUs (Intel Xeon).", "relaxations with a learned potential, and not DFT (72 atoms): 7 s on one shared H100.", "checks of the proposed structures with the learned potential PET-MAD and D3(BJ) (75 atoms): 23 s on 8 vCPUs (AMD EPYC).", "single points of a molecule or a capped cluster in HSE06-D3(BJ), ωB97M-V, r²SCAN+rVV10, in a triple-zeta basis, in PySCF, 5 runs (3 to 17 atoms): 13 to 198 s each on 8 vCPUs (AMD EPYC, Intel Xeon).", "CCSD(T) of a molecule or a capped cluster in a triple-zeta basis, with MP2 in a quadruple-zeta one, in PySCF, 4 runs (14 to 17 atoms): 296 to 1,544 s each on 16 vCPUs (AMD EPYC, Intel Xeon).", "CCSD(T) of a molecule or a capped cluster in a triple-zeta basis, with MP2 in a quadruple-zeta one, in PySCF (3 atoms): 10 s on 8 vCPUs (Intel Xeon)."]}